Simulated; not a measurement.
{"formula": "Li2ZnSi", "space_group": "P6_3/mmc", "property": "band gap", "method": {"name": "HSE06, without phonons or spin–orbit coupling", "program": "dft", "known_error": "In our tests HSE06 closed several narrow gaps, of up to 0.3 eV, and an optical one of 0.75 eV. A zero can also be false where the real crystal has a lower symmetry."}, "notes": ["The remaining notes are on the crystal's structure and ground state.", "A measured crystal that otherwise matches it is reported with a distortion to a lower symmetry, which the calculated one lacks."], "caution": "The crystal's structure or ground state is in some doubt; see the notes after the results.", "values": {"band_gap_eV": 0.0}, "structure": {"cell": {"a": 4.186, "c": 8.23}, "sites": [["Li", "4f", "1/3", "2/3", 0.5841], ["Zn", "2b", 0, 0, 0.25], ["Si", "2c", "1/3", "2/3", 0.25]], "relaxed_in": "r²SCAN", "starting_structure": "a measured one from the Crystallography Open Database"}, "ground_state": {"method": "r²SCAN", "program": "dft", "energy_above_hull_meV_per_atom": 0, "band_gap_eV": 0.0, "magnetic_order": "none"}, "notes_on_the_results": {"notes": ["The remaining notes are on the crystal's structure and ground state.", "The crystal's relaxation began in space group P-3m1 with 16 atoms in the primitive cell, and ended within 0.03 Å of the higher symmetry of space group P6_3/mmc.", "Learned potentials relaxed some other structures of this formula and put them higher, and DFT didn't calculate them, so one may still be lower."]}, "run_times": {"this_property": ["HSE06 single point with band energies (8 atoms, 196 k-points, bands at 3 k-points): 43 s on 16 vCPUs (AMD EPYC)."]}}